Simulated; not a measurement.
{"formula": "Ag5F", "space_group": "Cm", "property": "electric field gradients and quadrupole couplings", "method": {"name": "r²SCAN", "program": "dft", "known_error": "In our tests on 74 crystals, 83 quadrupole couplings of various elements lay typically 10% from the measured ones, and within 25% four times in five, though small ones can be far off."}, "notes": ["The gradients are for atoms at rest. Vzz is the tensor's principal value of largest size. A site's number counts its element's sites in the structure's order."], "caution": "Some of these results are doubtful; see the notes after them.", "structure": {"cell": {"a": 14.237, "b": 2.894, "c": 4.893, "beta": 102.2}, "sites": [["Ag", "2a", 0, 0, 0], ["Ag", "2a", 0.1177, 0, 0.5809], ["Ag", "2a", 0.3203, 0, 0.8953], ["Ag", "2a", 0.4409, 0, 0.4469], ["Ag", "2a", 0.6754, 0, 0.1017], ["F", "2a", 0.803, 0, 0.4805]], "relaxed_in": "r²SCAN", "starting_structure": "a calculated one from the Alexandria database"}, "values": {"sites": {"Ag1": {"Vzz_1e21_V_per_m2": 2.07, "asymmetry": 0.24, "Vzz_axis": "towards a neighbouring Ag"}, "Ag2": {"Vzz_1e21_V_per_m2": 3.5, "asymmetry": 0.83, "Vzz_axis": "at 45° to its shortest bond (to Ag)"}, "Ag3": {"Vzz_1e21_V_per_m2": -2.02, "asymmetry": 0.14, "Vzz_axis": "at 38° to its shortest bond (to F)"}, "Ag4": {"Vzz_1e21_V_per_m2": -2.7, "asymmetry": 0.26, "Vzz_axis": "at 36° to its shortest bond (to F)"}, "Ag5": {"Vzz_1e21_V_per_m2": -4.79, "asymmetry": 0.29, "Vzz_axis": "towards a neighbouring F"}, "F": {"Vzz_1e21_V_per_m2": 3.46, "asymmetry": 0.72}}}, "ground_state": {"method": "r²SCAN", "program": "dft", "energy_above_hull_meV_per_atom": 91, "magnetic_order": "none"}, "notes_on_the_results": {"notes": ["By Löwdin's projections, Ag2's d orbitals hold 9.90 electrons, and dxy + dx²−y² − (dxz + dyz)/2 − dz² is −0.01, with z along the axis of Vzz; Ag4's d orbitals hold 9.89 electrons, and dxy + dx²−y² − (dxz + dyz)/2 − dz² is 0.00, with z along the axis of Vzz; Ag5's d orbitals hold 9.87 electrons, and dxy + dx²−y² − (dxz + dyz)/2 − dz² is 0.00, with z along the axis of Vzz. These counts move charge from anions to cations, so they compare only between sites with like neighbours, and to about 0.03 electron. A positive imbalance makes Vzz more positive, but uneven p orbitals, which aren't counted, often outweigh it.", "At F, a coarser mesh of k-points may change the gradient by up to a quarter, or by 0.04 × 10²¹ V/m² where it is small.", "Where the asymmetry is near 1, Vzz's sign and axis say little."]}, "run_times": {"this_property": ["r²SCAN single point with electric field gradients, 2 runs (6 atoms): 56 s (2,112 k-points) and 77 s (4,200 k-points) on 16 vCPUs (Intel Xeon).", "r²SCAN single point (6 atoms, 972 k-points): 54 s on 4 vCPUs (Intel Xeon).", "Together these used 39 vCPU-minutes."]}}